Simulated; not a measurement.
{"formula": "BaCrO4", "space_group": "Pnma", "property": "the elastic constants, and the bulk, shear and Young's moduli", "method": {"name": "small strains, starting from the crystal as relaxed in rev-vdW-DF2", "program": "VASP 6.6.1", "run_in": "rev-vdW-DF2", "as_run": ["VASP strained the relaxed crystal, in rev-vdW-DF2."], "in_general": "The cell is strained slightly along each independent direction, its atoms are relaxed, and the elastic constants are read from the stresses, in the ground state's own method and magnetic order. The moduli are Hill's means for a dense polycrystal at 0 K. They say how a perfect crystal gives at first, and nothing of when it yields or breaks. Our DFT code, VASP or ABINIT gives the forces and stresses, and our own scripts fit the constants to them. Outside our DFT code they also relax the atoms, and they correct VASP's stress for its cutoff."}, "notes": ["VASP strained the relaxed crystal, in rev-vdW-DF2."], "caution": "Some of these results are doubtful; see the notes after them.", "structure": {"cell": {"a": 9.09, "b": 5.525, "c": 7.32}, "sites": [["Ba", "4c", 0.1832, 0.25, 0.1564], ["Cr", "4c", 0.0585, 0.25, 0.6937], ["O", "4c", 0.1856, 0.25, 0.5336], ["O", "4c", 0.3906, 0.25, 0.8887], ["O", "8d", 0.0813, 0.0073, 0.8236]], "relaxed_in": "rev-vdW-DF2", "starting_structure": "a calculated one from the Materials Project"}, "values": {"bulk_modulus_in_GPa": 54, "shear_modulus_in_GPa": 13, "Young's_modulus_in_GPa": 35}, "notes_on_the_results": {"notes": ["Elastic constants in GPa (atoms relaxed under strains of about 1%, x along a and y in the plane of a and b): C₁₁ = 90.4, C₁₂ = 48.3, C₁₃ = 38.2, C₂₂ = 71.4, C₂₃ = 25.7, C₃₃ = 105, C₄₄ = 1.3, C₅₅ = 29.0, C₆₆ = 17.4.", "A polycrystal, by Hill's mean: bulk modulus 53.7 GPa, shear modulus 12.6 GPa, Young's modulus 35.0 GPa, Poisson's ratio 0.39. The crystal is so anisotropic that the mean is only a rough guide, since Reuss's and Voigt's bounds put the shear modulus between 5.3 and 19.9 GPa. The stiffness against the strain ε₄ is so near zero that a small error could make the crystal unstable."], "on_the_method": {"caveats": ["The stiffness against the strain ε₄ is so near zero that a small error could make the crystal unstable."]}}, "run_times": {"this_calculation": ["The learned potential PET-OMat, finite-difference Hessian to precondition DFT's relaxation, 7 runs (24 atoms): 9 to 12 s each on 4 vCPUs (AMD EPYC), summing to 79 s.", "VASP, rev-vdW-DF2 relaxation in a fixed cell for the elastic constants, 7 runs (24 atoms, 48 k-points): from 2.8 min (3 steps) to 17 min (7 steps) on 32 vCPUs (AMD EPYC), summing to 69 min.", "Together these used 37 vCPU-hours."]}}